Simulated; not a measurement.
{"title": "CH₃* + H* → CH₂* + H₂(g), at an atom of a step's edge and the lower terrace's nearest (Si–CH₃ and C–H) on otherwise H-covered 4H-SiC(000-1) with bilayer steps", "sort": "elimination from an adsorbed fragment", "process": "epitaxy on 4H-SiC from the vapour, or its doping, pretreatment or contamination", "equation": "CH₃* + H* → CH₂* + H₂(g)", "surface": "H-covered 4H-SiC(000-1) with bilayer steps: the face that ends in C, with a strip of the top bilayer, four zigzag chains wide, that runs along ⟨11-20⟩ and repeats every eight. The slab is two atomic layers thinner between the strips. The site is at the edge that ends in atoms with one dangling bond each. At the other edge, a top atom of Si is bonded to the lower terrace, and one of C bears two H. The terraces are far narrower than an off-axis wafer's, and only one of the polytype's two sorts of bilayer is on top. Each dangling bond bears H, except at the reacting site. The site is an atom of a step's edge and the lower terrace's nearest (Si and C), of which the first bears CH₃ and the second H. In the equation, * marks a group on the surface.", "series": [{"series": "elimination from an adsorbed fragment, as the face changes (reaction: CH₃* + H* → CH₂* + H₂(g); crystal: 4H-SiC; cover of the other sites: H; site: an atom of a step's edge and the lower terrace's nearest)", "what_changes": "the face", "here": "(000-1) with bilayer steps, at an atom of a step's edge and the lower terrace's nearest (Si–CH₃ and C–H)"}, {"series": "elimination from an adsorbed fragment, as the site changes (reaction: CH₃* + H* → CH₂* + H₂(g); crystal: 4H-SiC; face: (000-1) with bilayer steps; cover of the other sites: H)", "what_changes": "the site", "here": "at an atom of a step's edge and the lower terrace's nearest (Si–CH₃ and C–H)"}, {"series": "elimination from an adsorbed fragment, as the reaction changes (crystal: 4H-SiC; face: (000-1) with bilayer steps; cover of the other sites: H; site: an atom of a step's edge and the lower terrace's nearest)", "what_changes": "the reaction", "here": "CH₃* + H* → CH₂* + H₂(g), at an atom of a step's edge and the lower terrace's nearest (Si–CH₃ and C–H)"}], "method": {"slab": "The slab has 6 atomic layers, and was built at the bulk's r²SCAN+rVV10 lattice constants. Its lowest two layers are held, as is the underside's ending of H. The top's reconstruction and cover were chosen, and weren't tested against others. For this record DFT relaxed all but the 96 held atoms of the slab's 235 (Si₈₀C₈₁H₇₄), in a periodic cell of 12.30 by 21.30 Å at 90° (2.62 nm²) that is 22.5 Å high.", "dft": "Plane-wave PAW DFT in our DFT code, with a cutoff of 510 eV (around which the plane waves fade out), the single k-point (0.25, 0.25), Gaussian smearing of 0.02 eV and a dipole correction. Each gas is one molecule in a box, at the same cutoff. Structures were converged on r²SCAN+rVV10's own forces, to 0.03 eV/Å unless a doubt says otherwise, by our optimiser, in which a learned potential only chooses the next point. Each energy is then a single point with a search for lower electronic states, magnetic ones included. The values in HSE06-D3(BJ), rev-vdW-DF2, RPBE and ωB97M-V are such single points on r²SCAN+rVV10's structures, and not those methods' own minima or saddles. RPBE has no dispersion term, so can put a state that dispersion binds, as it does a large adsorbed molecule, far too high.", "search": "Paths were searched with the potential PET-MAD (PET-MAD-S 1.6, learned from r²SCAN without spin), with D3(BJ) added. From 6 choices of reacting atoms it relaxed 108 poses with the bonds half made, tried to climb from 2 of them to saddles, and drove the bonds from 10 other starts, and found 12 paths, repeats included. The choices were of these sorts: the group's H leaves with the other site's H; the group's H leaves with the other site's H, and its C atom bonds to that site. 4 of the lowest paths were then tried in DFT. The record gives one that runs downhill from the gas if there is one, and otherwise the lowest, preferring those without side reactions. Each saddle has a negative curvature in DFT, and was followed down on both sides. A lower path, or another reaction altogether, may exist.", "clusters": "A value “on a cluster” is the slab's in ωB97M-V, plus the named method's less ωB97M-V's on C7H24Si4, which is cut from each structure around the reacting atoms, with H on its 17 cut bonds. A gas is its own cluster. Those runs are our DFT code's, all-electron and scalar-relativistic, with the functionals in x2c-TZVPPall with added diffuse functions, and with no counterpoise correction. CCSD(T) is on restricted Hartree–Fock orbitals, with a frozen core and frozen natural orbitals, in x2c-TZVPPall, and MP2 adds the step to x2c-QZVPPall with diffuse functions, without extrapolating. Whatever the cluster leaves out, such as most of a molecule's binding by dispersion, stays the hybrid's. As a test of the cut, the change from r²SCAN+rVV10 to ωB97M-V in the reaction energy differs by 0.02 eV between cluster and slab, or 1% of that value.", "zero_point_terms": "They are harmonic, from the vibrations of 10 atoms at and around the reacting bonds, with all the others held. Each is for r²SCAN+rVV10's own states, and needn't suit a method whose value is between others."}, "known_errors": ["This sort of step hasn't been checked against measurements. Where 17 of our saddles' energies from the gas were set against experiments, mostly for small molecules on silicon and metals, r²SCAN+rVV10 was off by 0.38 eV on average (70% of their mean size), and too low in 16. On the same structures the error was 0.30 eV (55%) in rev-vdW-DF2, 0.28 eV (51%) in RPBE.", "In 94 random steps of this kind, a second search with two to four times the tries found a path more than 0.1 eV lower, or one with no barrier, in 6, where barriers averaged 1.0 eV. Six slower ones hadn't ended, and neither search can find a mechanism that wasn't among its routes.", "On our structures, mostly of non-metals, VASP's single points repeated 133 of r²SCAN+rVV10's barriers to 0.008 eV on average (1% of their mean size), and 159 reaction energies to 0.012 eV (1%). A finer k-mesh moved such values by under 0.01 eV on average (under 1%), and by 0.17 eV at most.", "Energies are electronic ones, extrapolated to no smearing, with no zero-point, thermal or entropy terms and no spin–orbit coupling. They hold for this slab and coverage, and the slab's size wasn't varied for this case."], "reacting_bonds": {"site_and_mechanism": "the group's H leaves with the other site's H, and its C atom bonds to that site", "bonds_to_form": ["H234–H231", "C232–C42"], "bonds_to_break": ["C232–H234", "C42–H231"]}, "outcome": "One saddle was found on the path.", "values": [{"quantity": "barrier", "definition": "The energy of the saddle less that of the surface before the step.", "eV": {"r²SCAN+rVV10": 4.39, "CCSD(T) on a cluster": null, "HSE06-D3(BJ)": 4.62, "rev-vdW-DF2": 4.44, "RPBE": 4.43, "ωB97M-V": 4.87}, "agreement": "The slab's 4 methods with dispersion span 0.48 eV, or 11% of r²SCAN+rVV10's value.", "zero_point_term_to_add_eV": {"r²SCAN+rVV10": -0.32}}, {"quantity": "reverse barrier", "definition": "The energy of the saddle less that of the path's end.", "eV": {"r²SCAN+rVV10": 1.8, "CCSD(T) on a cluster": null, "HSE06-D3(BJ)": 2.03, "rev-vdW-DF2": 2.18, "RPBE": 2.18, "ωB97M-V": 2.26}, "agreement": "The slab's 4 methods with dispersion span 0.46 eV, or 26% of r²SCAN+rVV10's value.", "zero_point_term_to_add_eV": {"r²SCAN+rVV10": -0.08}}, {"quantity": "reaction energy", "definition": "The energy of the products apart less that of the surface before the step. It's negative where the step releases energy. The surface after was relaxed from this path's end, and may not be in its lowest form.", "eV": {"r²SCAN+rVV10": 2.63, "CCSD(T) on a cluster": 2.64, "HSE06-D3(BJ)": 2.66, "rev-vdW-DF2": 2.32, "RPBE": 2.24, "ωB97M-V": 2.67}, "agreement": "The slab's 4 methods with dispersion agree on the sign, and span 0.35 eV, or 13% of r²SCAN+rVV10's value. RPBE, without dispersion, has the same sign as r²SCAN+rVV10.", "zero_point_term_to_add_eV": {"r²SCAN+rVV10": -0.29}}, {"quantity": "reaction energy before anything leaves", "definition": "The energy of the path's end less that of the surface before the step.", "eV": {"r²SCAN+rVV10": 2.59, "CCSD(T) on a cluster": 2.58, "HSE06-D3(BJ)": 2.59, "rev-vdW-DF2": 2.27, "RPBE": 2.25, "ωB97M-V": 2.61}, "agreement": "The slab's 4 methods with dispersion agree on the sign, and span 0.34 eV, or 13% of r²SCAN+rVV10's value. RPBE, without dispersion, has the same sign as r²SCAN+rVV10.", "zero_point_term_to_add_eV": {"r²SCAN+rVV10": -0.24}}, {"quantity": "desorption energy of what leaves", "definition": "The energy of the products apart less that of the path's end. It includes the surface's relaxation afterwards, and no barrier to it was searched for.", "eV": {"r²SCAN+rVV10": 0.04, "CCSD(T) on a cluster": 0.06, "HSE06-D3(BJ)": 0.07, "rev-vdW-DF2": 0.05, "RPBE": -0.01, "ωB97M-V": 0.06}, "agreement": "The slab's 4 methods with dispersion agree on the sign, and span 0.03 eV.", "zero_point_term_to_add_eV": {"r²SCAN+rVV10": -0.05}}], "rate_constants": {"about": "log₁₀ of rates in s⁻¹ over one saddle at one site, by harmonic transition-state theory. Each takes its method's energies, and r²SCAN+rVV10's quantum vibrations of the atoms that the zero-point terms cover, with those under 50 cm⁻¹ raised to that. The spread is that of the methods with dispersion. It isn't the whole error, since tunnelling, other paths, anharmonic motion and the other atoms' entropy are left out. None is given where a barrier is too low for the theory, or from a molecule that the method binds by under 3kT. They haven't been checked against measurements, and aren't rates of growth or etching.", "tables": [{"of": "From the surface before the step over the saddle.", "rates": [{"celsius": 1100, "log10_per_second": {"r²SCAN+rVV10": -0.4, "HSE06-D3(BJ)": -1.3, "rev-vdW-DF2": -0.6, "RPBE": -0.6, "ωB97M-V": -2.2}, "spread_in_decades": 1.8}, {"celsius": 1350, "log10_per_second": {"r²SCAN+rVV10": 2.0, "HSE06-D3(BJ)": 1.3, "rev-vdW-DF2": 1.8, "RPBE": 1.9, "ωB97M-V": 0.5}, "spread_in_decades": 1.5}, {"celsius": 1600, "log10_per_second": {"r²SCAN+rVV10": 3.8, "HSE06-D3(BJ)": 3.1, "rev-vdW-DF2": 3.6, "RPBE": 3.7, "ωB97M-V": 2.5}, "spread_in_decades": 1.3}]}]}, "notes": ["CCSD(T) on a cluster gave no energy for the saddle. A closed shell or a doublet on the cluster can't stand for the slab's spin."], "states": {"about": "All of these are r²SCAN+rVV10's, unless a key names another method. An atom's number is its place in the cell, and a bonded neighbour is any atom within about 1.3 times the sum of the covalent radii, which at a saddle can be a mere contact. Energies count from the surface before the step, with any arriving gas far away. An imaginary wavenumber is from DFT's curvature along a direction that the optimiser's model gave, so its size is a lower limit. Stiff vibrations are the harmonic ones above 1300 cm⁻¹, of the atoms around the reacting bonds alone. Atoms' moments are Hirshfeld's. A slab's gap and edges are those of the whole thin slab at its k-points, surface states and underside included, so they aren't the material's own. Those points omit Γ, so they can overstate even the slab's gap, and serve only to compare states. Where a molecule has no bound empty level, its LUMO is a state of its box. The dipole is the whole cell's, and is positive where its positive end is on top.", "in_order": [{"state": "the surface before the step", "is": "a minimum", "energy_eV": 0.0, "lengths_Å": {"H234–H231": 3.61, "C232–C42": 3.53, "C232–H234": 1.1, "C42–H231": 1.1}, "stiff_vibrations_per_cm": [1447, 1456, 3015, 3051, 3096, 3138], "bonded_neighbours_Å": {"C42": "H231 1.10, Si70 1.87, Si74 1.87, Si75 1.87", "H231": "C42 1.10", "C232": "H235 1.09, H233 1.09, H234 1.10, Si19 1.89", "H234": "C232 1.10"}, "bader_charges_e": {"C42": -2.2, "H231": 0.01, "C232": -0.72, "H234": -0.01}, "gap_eV": {"r²SCAN+rVV10": 3.29, "HSE06-D3(BJ)": 3.89}, "band_edges_from_the_vacuum_eV": {"r²SCAN+rVV10": {"highest_filled": -4.52, "lowest_empty": -1.23}, "HSE06-D3(BJ)": {"highest_filled": -4.92, "lowest_empty": -1.02}}, "dipole_e_Å": 2.52}, {"state": "the path's start", "is": "a minimum", "energy_eV": 0.0, "lengths_Å": {"H234–H231": 1.95, "C232–C42": 3.53, "C232–H234": 1.09, "C42–H231": 1.1}}, {"state": "the saddle", "is": "a saddle", "energy_eV": 4.39, "lengths_Å": {"H234–H231": 0.78, "C232–C42": 3.72, "C232–H234": 2.12, "C42–H231": 1.89}, "angles_deg": {"C232–H234–H231": 120, "C42–H231–H234": 155, "H234–C232–C42": 43, "H231–C42–C232": 41}, "imaginary_wavenumber_per_cm": 635, "stiff_vibrations_per_cm": [1379, 3098, 3195, 3578], "bonded_neighbours_Å": {"C42": "Si74 1.84, Si70 1.84, Si75 1.84", "H231": "H234 0.78", "C232": "H235 1.08, H233 1.09, Si19 1.86", "H234": "H231 0.78"}, "bader_charges_e": {"C42": -2.29, "H231": 0.03, "C232": -0.8, "H234": -0.04}, "moments_muB": {"cell": 0.0, "C232": -0.65, "C42": 0.52}, "gap_eV": {"r²SCAN+rVV10": 1.79, "HSE06-D3(BJ)": 2.46}, "dipole_e_Å": 2.48}, {"state": "the path's end", "is": "a minimum", "energy_eV": 2.59, "lengths_Å": {"H234–H231": 0.74, "C232–C42": 1.62, "C232–H234": 3.84, "C42–H231": 3.89}, "stiff_vibrations_per_cm": [1448, 3046, 3098, 4396], "bonded_neighbours_Å": {"C42": "C232 1.62, Si75 1.86, Si74 1.92, Si70 1.95", "H231": "H234 0.74", "C232": "H233 1.09, H235 1.09, C42 1.62, Si19 2.09", "H234": "H231 0.74"}, "bader_charges_e": {"C42": -2.13, "H231": 0.01, "C232": -0.6, "H234": -0.01}, "gap_eV": {"r²SCAN+rVV10": 3.29, "HSE06-D3(BJ)": 3.89}, "dipole_e_Å": 2.54}, {"state": "the surface after the step", "is": "a minimum", "lengths_Å": {"C232–C42": 1.63}, "stiff_vibrations_per_cm": [1447, 3047, 3099], "bonded_neighbours_Å": {"C42": "C232 1.63, Si75 1.86, Si74 1.91, Si70 1.95", "C232": "H233 1.09, H235 1.09, C42 1.63, Si19 2.10"}, "bader_charges_e": {"C42": -2.13, "C232": -0.6}, "gap_eV": {"r²SCAN+rVV10": 3.29, "HSE06-D3(BJ)": 3.89}, "band_edges_from_the_vacuum_eV": {"r²SCAN+rVV10": {"highest_filled": -4.51, "lowest_empty": -1.22}, "HSE06-D3(BJ)": {"highest_filled": -4.91, "lowest_empty": -1.01}}, "dipole_e_Å": 2.54}, {"state": "the leaving gas", "is": "a molecule of H₂", "lengths_Å": {"H234–H231": 0.74}, "stiff_vibrations_per_cm": [4428], "bonded_neighbours_Å": {"H231": "H234 0.74", "H234": "H231 0.74"}, "bader_charges_e": {"H231": 0.0, "H234": 0.0}, "homo_lumo_gap_eV": {"r²SCAN+rVV10": 10.91, "HSE06-D3(BJ)": 11.48}}]}, "structures": {"about": "Positions in Å of the reacting groups and the atoms that hold them, with the vacuum along +z. The slab is periodic in its plane, so two bonded atoms may be printed a cell apart. The minima and saddles are r²SCAN+rVV10's.", "the path's start": "Si19 6.15 8.86 12.57; C42 4.61 6.21 10.57; Si70 4.61 4.44 9.99; Si74 3.07 7.10 10.00; Si75 6.15 7.10 10.00; H231 4.59 6.19 11.67; C232 6.15 7.25 13.57; H233 6.15 7.59 14.61; H234 5.27 6.62 13.44; H235 7.04 6.64 13.44", "the saddle": "Si19 6.15 8.87 12.59; C42 4.60 6.21 10.44; Si70 4.61 4.42 10.00; Si74 3.06 7.11 10.01; Si75 6.16 7.11 10.01; H231 4.68 5.71 12.26; C232 6.20 7.32 13.61; H233 5.52 7.25 14.45; H234 4.95 5.72 12.98; H235 7.03 6.62 13.66", "the path's end": "Si19 5.95 8.64 12.36; C42 4.71 6.32 10.74; Si70 4.64 4.50 10.06; Si74 3.11 7.12 10.04; Si75 6.18 7.13 9.95; H231 4.60 4.16 13.97; C232 5.22 6.68 12.24; H233 4.42 6.58 12.98; H234 4.63 3.53 14.36; H235 5.98 5.96 12.53"}, "run_times": ["relaxations with the learned potential PET-MAD and D3(BJ) (235 atoms): 77 s on 8 vCPUs (AMD EPYC).", "search for the step's paths with the learned potential PET-MAD and D3(BJ) (235 atoms): 2,725 s on 16 vCPUs (AMD EPYC).", "r²SCAN+rVV10 relaxation in our DFT code, with the learned potential PET-MAD choosing the steps, 2 runs (233 to 235 atoms): 108 to 111 s each on 16 vCPUs (AMD EPYC, Intel Xeon).", "r²SCAN+rVV10 single point in our DFT code, with a search for lower electronic states, 6 runs (233 to 235 atoms): 200 to 830 s each on 16 vCPUs (AMD EPYC, AMD EPYC 9755, Intel Xeon).", "r²SCAN+rVV10 search for saddles and their ends in our DFT code, with the learned potential PET-MAD choosing the steps (235 atoms): 8,813 s on 16 vCPUs (Intel Xeon).", "r²SCAN+rVV10 relaxation of a molecule in our DFT code, with the learned potential PET-MAD choosing the steps (2 atoms): 21 s on 8 vCPUs (AMD EPYC 9755).", "r²SCAN+rVV10 single point of a molecule in our DFT code, with a search for lower electronic states (2 atoms): 40 s on 8 vCPUs (AMD EPYC 9755).", "rev-vdW-DF2 single point of a molecule in our DFT code, with a search for lower electronic states (2 atoms): 23 s on 8 vCPUs (AMD EPYC 9755).", "RPBE single point of a molecule in our DFT code, with a search for lower electronic states (2 atoms): 12 s on 8 vCPUs (AMD EPYC 9755).", "HSE06-D3(BJ) single point of a molecule in our DFT code, with a search for lower electronic states (2 atoms): 20 s on 8 vCPUs (AMD EPYC 9755).", "ωB97M-V single point of a molecule in our DFT code, with a search for lower electronic states (2 atoms): 66 s on 8 vCPUs (AMD EPYC 9755).", "rev-vdW-DF2 single point in our DFT code, with a search for lower electronic states (235 atoms): 136 s on 16 vCPUs (AMD EPYC).", "RPBE single point in our DFT code, with a search for lower electronic states (235 atoms): 108 s on 16 vCPUs (AMD EPYC).", "HSE06-D3(BJ) single point in our DFT code, with a search for lower electronic states (235 atoms): 31 s on one H200.", "a run of our DFT code that needed more memory, 2 runs (233 to 235 atoms): 1,068 to 1,572 s each on 16 vCPUs (AMD EPYC).", "ωB97M-V single point in our DFT code, with a search for lower electronic states (235 atoms): 5,008 s on 32 vCPUs (Intel Xeon).", "rev-vdW-DF2 single points on 3 structures in our DFT code, with a search for lower electronic states (235 atoms): 2,116 s on 16 vCPUs (Intel Xeon).", "RPBE single points on 3 structures in our DFT code, with a search for lower electronic states (235 atoms): 331 s on 16 vCPUs (AMD EPYC).", "HSE06-D3(BJ) single points on 3 structures in our DFT code, with a search for lower electronic states (235 atoms): 3,293 s on 16 vCPUs (Intel Xeon).", "ωB97M-V single points on 3 structures in our DFT code, with a search for lower electronic states (235 atoms): 17,425 s on 32 vCPUs (Intel Xeon).", "r²SCAN+rVV10 force constants by finite differences in our DFT code, 4 runs (233 to 235 atoms): 850 to 3,701 s each on 16 vCPUs (AMD EPYC).", "r²SCAN+rVV10 force constants by finite differences in our DFT code (2 atoms): 60 s on 8 vCPUs (AMD EPYC 9755).", "single points of a molecule or a capped cluster in HSE06-D3(BJ), ωB97M-V, r²SCAN+rVV10, in a triple-zeta basis, in our DFT code, 4 runs (2 to 35 atoms): 2 to 80 s each on 8 vCPUs (AMD EPYC, Intel Xeon).", "CCSD(T) of a molecule or a capped cluster in a triple-zeta basis, with MP2 in a quadruple-zeta one, in our DFT code, 3 runs (33 to 35 atoms): 441 to 556 s each on 32 vCPUs (AMD EPYC 9755).", "CCSD(T) of a molecule or a capped cluster in a triple-zeta basis, with MP2 in a quadruple-zeta one, in our DFT code (2 atoms): 6 s on 8 vCPUs (Intel Xeon)."]}